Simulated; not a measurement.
{"formula": "Y2FeSi2", "space_group": "C2/m", "property": "Bader charges", "method": {"name": "r²SCAN, with Bader's analysis of the density", "program": "our DFT code", "known_error": "In our tests on over 100 crystals, our DFT code's and VASP's mean charges of an element differed by 0.01 e in the median, and by about 0.3 e at most, in perchlorates, where our DFT code's match a calculation with all the electrons."}, "notes": ["Sites are numbered by element in the order of the structure's list, and are given only where an element's atoms differ by 0.05 e or more.", "A Bader charge is not an oxidation state: in a salt it's usually smaller, and in an alloy it also counts how the atoms share the space.", "Our own script averages the atoms' charges, and gives any maximum of the density on a bond between two like atoms of a non-metal or metalloid to those atoms.", "Electrons between the atoms, as in an electride, count as an atom's unless the density has a maximum there.", "The remaining notes are on the crystal's structure and ground state.", "r²SCAN puts the magnetic metals Cr, Fe and Co too low in energy beside many of their compounds, so one that has been made can seem unstable, most of all where that element is among its competing phases.", "r²SCAN can give a metal moments that are too large, or that the real one lacks, and can choose the wrong order."], "caution": "The crystal's structure or ground state is in some doubt; see the notes after the results.", "values": {"mean_charges_e": {"Y": 1.56, "Fe": -0.38, "Si": -1.37}, "charges_of_unlike_sites_e": {"Si1": -1.09, "Si2": -1.66}, "mean_basin_volumes_Å3": {"Y": 16.2, "Fe": 16.5, "Si": 24.2}}, "structure": {"cell": {"a": 10.553, "b": 4.173, "c": 10.062, "beta": 118.56}, "sites": [["Y", "4i", 0.0016, 0, 0.3275], ["Y", "4i", 0.1886, 0, 0.1076], ["Fe", "4i", 0.2742, 0, 0.6321], ["Si", "4i", 0.3498, 0, 0.4358], ["Si", "4i", 0.4944, 0, 0.1207]], "relaxed_in": "r²SCAN", "starting_structure": "a calculated one from the Materials Project"}, "ground_state": {"method": "r²SCAN", "program": "our DFT code", "energy_above_hull_meV_per_atom": 23, "magnetic_order": "antiferromagnetic"}, "notes_on_the_results": {"notes": ["The remaining notes are on the crystal's structure and ground state.", "In its magnetic order, a distortion shifts atoms by up to 0.03 Å, which is averaged out in the structure that is given."]}, "run_times": {"this_property": ["Our DFT code, r²SCAN single point with Bader charges (20 atoms, 270 k-points, spin-polarised): 3.4 min on 16 vCPUs (AMD EPYC)."]}}